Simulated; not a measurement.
{"formula": "CuMnNbS4", "space_group": "Imma", "property": "magnetic ground state among collinear orders", "method": {"name": "r²SCAN", "program": "dft", "known_error": "On metals of V to Ni other than oxides and halides in our tests, it told rightly whether a magnet has a net moment or is an antiferromagnet in 82 of 96, made strong magnets' net moments 14% too large on average, and gave moments to 13 of 22 that have no magnetic order. Its competing phases and elements may have used any of our builds. Put on one zero, their energies agreed within 0.13 meV per atom in nine of ten, but about one magnetic run in fifty ended in another state."}, "notes": ["The moments are spins alone, and a site's is that within a sphere whose radius is about 0.4 of its atom's shortest bond.", "Plain r²SCAN's moments in the antiferromagnetic metals that we tested were about right where the measured ones are large, but 1 to 2 μB too high where those are about 2 μB or less. Plain r²SCAN also gives moments, small or large, to many metals that have no magnetic order.", "Without a U, r²SCAN can turn an insulating sulfide or selenide with moments into a metal, as r²SCAN did GaV₄S₈ in our tests, though most such metals had no gap in HSE06 either."], "caution": "Some of these results are doubtful; see the notes after them.", "structure": {"cell": {"a": 6.953, "b": 7.189, "c": 10.323}, "sites": [["Cu", "4e", 0, 0.25, 0.6187], ["Mn", "4a", 0, 0, 0], ["Nb", "4c", 0.25, 0.25, 0.25], ["S", "8h", 0, 0.0052, 0.2518], ["S", "8i", 0.2382, 0.25, 0.0104]], "relaxed_in": "r²SCAN", "starting_structure": "a calculated one from the Alexandria database"}, "values": {"magnetic_order": "antiferromagnetic", "kind_of_order_is_decided_in_this_method": true, "net_moment_μB_per_formula_unit": 0.0, "site_moments_μB": {"Mn": [3.95, -3.95]}, "list_of_orders": [{"order": "the ground state's order (spins opposed in all of the Mn–Mn pairs at 3.61 Å, all at 6.22 Å and none at 6.95 Å)", "energy_meV_per_magnetic_atom": -9.2}, {"order": "parallel spins", "energy_meV_per_magnetic_atom": 0}, {"order": "spins opposed in all of the Mn–Mn pairs at 3.61 Å, half at 6.22 Å and all at 6.95 Å", "energy_meV_per_magnetic_atom": 5.3}, {"order": "spins opposed in half of the Mn–Mn pairs at 3.61 Å, half at 6.22 Å and none at 6.95 Å", "energy_meV_per_magnetic_atom": 16.1}]}, "ground_state": {"method": "r²SCAN", "program": "dft", "energy_above_hull_meV_per_atom": 41}, "notes_on_the_results": {"notes": ["By their coarse meshes of k-points, the list's energies can be several meV off.", "Spins are opposed in all of the Mn–Mn pairs at 3.59 Å. The spins form alternating (011) layers, 2.9 Å apart.", "This is the lowest state found from nine collinear starts. The list's distances and energies, per Mn, are from rougher runs with fewer k-points, on the structure relaxed from parallel spins. With the two compared states relaxed and with the full k-points, this state lies 9.1 meV per Mn below parallel spins. The list leaves out further states, from +22 up."]}}